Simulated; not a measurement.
{"formula": "YVO4", "space_group": "I4_1/amd", "property": "orbital make-up of the electronic states", "method": {"name": "r²SCAN, with Löwdin's projections of the states", "program": "our DFT code", "known_error": "In our tests on 61 crystals, our DFT code and VASP agreed within 0.05 eV on a centre and 1 point on a share nine times in ten, but another choice of orbitals often changes a share by 10 to 60% of itself, and typically moves a centre by 0.1 eV, or by 0.3 for an early metal's d and 0.7 for a metal's p."}, "notes": ["Our DFT code projects the states on free atoms' orbitals, made orthogonal by Löwdin's method, and our own script averages over energy, so counts and shares are approximate.", "A shell's centre is the mean energy of the middle 80% of its filled states, over all its element's atoms, and its marks are the means around their 10% and 90% points. Its count includes its share of the bonds, so a formally empty shell has one too.", "What a shell has below the lowest energy that is counted, as in the 2s bands of N, O and F, is left out, so its count can be short.", "Energies are from the valence-band top, and states are counted down to −12 eV. A shell may have gaps between its marks, so its centre is a mean and needn't be a level. Weight in a distant band can pull a mark far out, and the centre too.", "The shares of the highest filled and the lowest empty state are means over any states that are degenerate with them. Those within 0.3 eV can differ, since a flatter band nearby can outweigh that state.", "The rest of the states lies in shells that aren't named, such as most elements' outer s, or in no orbital, as between the atoms. Most metals' empty p shells aren't projected on, so their neighbours' counts and shares take in part of that weight.", "The d shell of Y is wide enough to take in part of the neighbours' states, so its weight in the filled states can be too high.", "The remaining notes are on the crystal's structure and ground state.", "In our tests on thirteen oxides of pentavalent V, the gap in r²SCAN was from 13% narrower than the measured one to 30% wider, and more often wider."], "caution": "The crystal's structure or ground state is in some doubt; see the notes after the results.", "structure": {"origin_choice": 2, "cell": {"a": 7.129, "c": 6.284}, "sites": [["Y", "4a", 0, 0.75, 0.125], ["V", "4b", 0, 0.25, 0.375], ["O", "16h", 0, 0.066, 0.2014]], "relaxed_in": "r²SCAN", "starting_structure": "a measured one from the Crystallography Open Database"}, "values": {"filled_shells": {"Y 4d": {"electrons_per_atom": 1.1, "centre_eV": -2.56, "lower_mark_eV": -3.7, "upper_mark_eV": -1.0}, "V 3d": {"electrons_per_atom": 2.9, "centre_eV": -3.02, "lower_mark_eV": -3.8, "upper_mark_eV": -1.9}, "O 2p": {"electrons_per_atom": 4.8, "centre_eV": -1.94, "lower_mark_eV": -3.6, "upper_mark_eV": -0.5}}, "shares_within_0.3_eV_of_the_valence_band_top_percent": {"O 2p": 98, "Y 4d": 1, "the rest": 1}, "shares_within_0.3_eV_of_the_conduction_band_bottom_percent": {"V 3d": 69, "Y 4d": 18, "O 2p": 12, "the rest": 1}, "shares_of_the_highest_filled_state_percent": {"O 2p": 99, "the rest": 1}, "shares_of_the_lowest_empty_state_percent": {"V 3d": 70, "Y 4d": 21, "O 2p": 8, "the rest": 1}}, "ground_state": {"method": "r²SCAN", "program": "our DFT code", "energy_above_hull_meV_per_atom": 0, "magnetic_order": "none"}, "notes_on_the_results": {"notes": ["The remaining notes are on the crystal's structure and ground state.", "Only estimates put some other structures of this formula higher, so one may still be lower. They rest on stored DFT results in our DFT code's r²SCAN and our DFT code's r²SCAN+rVV10, shifted by a fit to the scale of our DFT code's r²SCAN. Only the shift depends on structures that a learned potential relaxed."]}, "run_times": {"this_property": ["Our DFT code, r²SCAN single point with density of states (12 atoms, 6×6×6 k-mesh, 12×12×12 k-mesh for the density of states): 14 s on 16 vCPUs (Intel Xeon)."]}}